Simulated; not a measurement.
{"title": "A matched pair for the selective deposition of HfO₂: HfCl₄, with AcOH as the inhibitor, on Pt(111) and on SiO₂", "precursor": "HfCl₄ [hafnium tetrachloride]", "inhibitor": "AcOH [acetic acid]", "co-reactant": "H₂O [water]", "series": ["Selective deposition: HfCl₄ [hafnium tetrachloride], after AcOH [acetic acid], on two surfaces. The first is each member in turn, and the second is amorphous SiO₂ with 4.1 OH per nm²", "Selective deposition: HfCl₄ [hafnium tetrachloride], after each inhibitor, on two surfaces. The first is bare Pt(111), and the second is amorphous SiO₂ with 4.1 OH per nm²"], "method": "Plane-wave PAW DFT, on periodic slabs. Learned potentials quenched any glass and proposed the poses and paths, and r²SCAN+rVV10 refined the lowest, so it gives the structures, bond lengths and charges. The other functionals' energies are single points on those structures, with hybrids only where the slab has a gap. A lower pose or path may exist, and only a few sorts of first reaction were searched. On a layer those were up to three sorts at what is left of the surface, and one attack on the inhibitor.", "known_errors": "Such calculations failed our test of whether they predict a measured selectivity. A kinetic rule, which we fixed beforehand, turned their energies into a call of growth on one surface, on the other, or with no selectivity. It was right for 22 of 50 published cases (44%), where always saying “no selectivity” is right for 25. Of the 25 selective cases it got 6 and had 3 backwards, and it called 9 of the other 25 selective. Where all the functionals agreed it was right for 19 of 38. On 24 further cases it got 11, as does that same guess. This tests the slabs, the energies and that rule together, and says nothing of any one energy's accuracy. The simpler comparisons of rates that are given here weren't tested themselves, and neither they nor the methods' agreement should be read as a forecast of whether or where a film grows. Each surface is one small, ideal patch, which is taken to stay as it is. A rate is that of the most reactive site that was found, however scarce, so a face with few such sites can seem as reactive as one with many. Steps, grain boundaries, dirt, later reactions, the precursor's decomposition in the gas and the growth of nuclei are left out, so a ratio of first steps' rates isn't a film's selectivity. This method's transition states missed our check against measurements: r²SCAN+rVV10 put 18 of 19, mostly of small molecules on silicon and metals, lower against the gas than experiments do, and was off by 0.38 eV on average (76% of their mean size, or 3.7 decades in a rate at 250 °C), and rev-vdW-DF2 by 0.30 eV (59%). A second check judged r²SCAN+rVV10's mean errors by pass marks that we fixed beforehand. Its measurements are mostly of small molecules, and its desorptions mostly of weakly bound ones, near 200 K. The 55 free-energy barriers to desorption from metals were 22% off, mostly too high, which passes, but is no better than guessing one value for all (rev-vdW-DF2 was 30% off, mostly too low, and misses). Without Au and Ag r²SCAN+rVV10's error is 32%, which would miss. The 31 on bare oxides and graphite were 18% off, which passes (rev-vdW-DF2 was 29% off, and misses). The 20 prefactors of desorption were 1.5 decades off, mostly too high, which only just passes, but is no better than guessing one value for all. The 16 free-energy barriers to a first reaction on metals were 26% off, mostly too low, which misses (rev-vdW-DF2 was 26% off, mostly too low, and misses). The 14 free-energy barriers to a layer's decomposition on metals were 51% off, mostly too high, which misses, and is no better than guessing one value for all (rev-vdW-DF2 was 50% off, and misses). The worst was four times too high, in a perfect layer that left its fragments no free site, and 3 more layers gave no value. The 10 chances that a precursor reacts at a collision were 4.2 decades off, too high in 8, which misses, and is no better than guessing one value for all (rev-vdW-DF2 was 4.0 decades off, too high in 8, and misses). About half of those references are our estimates from the dose that saturates a face, whereas the calculation is for its best site. The 12 chances that H₂ or CH₄ reacts at a collision with a metal were 1.6 decades off, too high in 12, which passes (rev-vdW-DF2 was 1.0 decades off, too high in 10, and passes). The 43 full layers' densities were 27% off, which misses. On metals the outcome was right for 42 of 43 molecules that react on heating, and 18 of 27 that leave whole, which misses. Another 5 of its slowest cases hadn't ended. No rate was checked for a precursor of Mo, Ru or Hf, on a native oxide, or for any precursor on a layer. The SiO₂ slab isn't in its lowest form. The values here count from the slab as it was prepared, unless they say otherwise.", "definitions": "Energies are electronic ones, in eV, with no zero-point term. A binding energy, a top and a reaction energy count from the surface and the molecule apart, and are negative where they lie lower. A reaction's top is its highest saddle, or what stands in for one, and its products may lie higher still. Its barrier is that top above the whole molecule's bound state, as it's given. No barrier was searched between that state and the gas or a path's start, so the desorption barrier is taken as the binding's size. A reaction's values are those of the site where its path was followed, and its product may lie lower at another. A table of the fastest reaction's rates takes each method's own fastest at each temperature. But on a layer each reaction's way in from the gas was followed too, and gives the top where it's the harder step. A layer's loss counts from the intact layer, with any co-reactant apart. It's that of one of the better-held molecules, so a weaker one may go sooner, and the last ones later. A method that has no value for it is given r²SCAN+rVV10's in the fates. Those and the uptakes are a freshly dosed layer's, before any co-reactant. A star marks what is bound to the surface, and ·H a molecule or ligand that has taken up a hydrogen.", "rates": {"about": "Rates are by transition-state theory, from each named method's energies on r²SCAN+rVV10's structures, with a value for each temperature. The spread is the range of the methods' logarithms. rev-vdW-DF2 and optB88-vdW are close kin, so their agreement shows little. Gases are ideal, with their translation, rigid rotation, symmetry number and spin. Calculated vibrations are r²SCAN+rVV10's harmonic ones, of the whole molecule and of the surface's light atoms that it engages. A small imaginary one counts as real, and any under 50 cm⁻¹ is raised to that. Vibrations from the clean face are r²SCAN+rVV10's harmonic ones for the same sort of state without the inhibitor, so they leave out any entropy that crowding takes. Estimated vibrations come from a rule of ours, which turns a gas's rigid motions into soft vibrations and is fitted to calculated ones, so their prefactors are only typical ones. On 919 calculated states, most of them outside that fit, it misses the free energy's thermal part by 12% on average (about 13-fold in a rate at 280 °C), and by far more with bulky ligands, so it's shifted to match a like calculated state where there is one. Every site is taken to cover 0.2 nm², to match the calculated one, to ignore its neighbours and to trap each molecule that strikes it while it's empty. Desorption follows from that by detailed balance. “At once” marks a constant over kT/h, about 10¹³ s⁻¹, where this theory fails and no spread is given. A reaction's rate is how fast an unreacted site is converted for good, if that were its only reaction. A product can fall back until its by-product leaves, or until a further step uses it up, which is assumed to take a second. Only the time that a site spends unreacted is counted, so a rate can exceed that step's. A layer's group that leaves as a molecule counts as lost only once it's in the gas. An H atom that splits off an arriving molecule on a metal is assumed not to return. The rate includes the wait for a molecule, so it can't exceed the collisions, and methods that all reach that limit may still differ on the barrier. Tunnelling, other conformers and a weakly bound molecule's free gliding are left out, so the spread isn't the whole error. These are single steps on an ideal face, and not rates of growth.", "celsius": [150, 250, 350], "pressures_Pa": {"inhibitor": 100, "co-reactant": 100}}, "surfaces": {"Pt(111)": {"is": "bare Pt(111)", "work_function_eV": {"r²SCAN+rVV10": 5.82}}, "SiO₂": {"is": "amorphous SiO₂ with 4.1 OH per nm²", "note": "This is one patch of 1.5 nm² of one glass, whose sites differ from each other and from other patches'. It has strained small rings, and hollows about 5 Å deep.", "slab's_band_edges_from_the_vacuum_eV": {"r²SCAN+rVV10": {"highest_filled": -8.15, "lowest_empty": -1.93}, "HSE06-D3(BJ)": {"highest_filled": -9.09, "lowest_empty": -1.75}}}}, "precursor_on_the_clean_surfaces": {"Pt(111)": {"cell": "1.07 nm², 64 atoms before the gas, 3×3 k-points and 570 eV", "doubts": ["Some of these results are doubtful; see the notes after them."], "whole_molecule": {"held_by": "4 bonds between its Hf and the face's Pt and 3 bonds between its Cl and the face's Pt", "shortest_distances_Å": {"its Hf to the face's Pt": 2.53, "its Cl to the face's Pt": 2.42}, "its_most_stretched_bond": "Hf–Cl, by 9%", "bader_charge_of_the_bound_molecule_e": 0.16, "binding_energy_eV": {"r²SCAN+rVV10": -2.01, "rev-vdW-DF2": -1.49, "optB88-vdW": -1.52, "spread": "0.52 eV (26%)"}, "vibrations": "calculated", "desorption": {"log10_prefactor_per_second_at_250_C": 17.1, "log10_rate_constant_per_second": {"r²SCAN+rVV10": [-5.6, -1.2, 1.7], "rev-vdW-DF2": [0.6, 3.7, 5.9], "optB88-vdW": [0.3, 3.5, 5.7], "spread": [6.2, 4.9, 4.2]}}}, "fastest_reaction_by_r²SCAN+rVV10_at_250_C": {"equation": "HfCl₄ → HfCl₃* + Cl*", "doubts": ["Some of these results are doubtful; see the notes after them."], "sort": "scission of its Hf–Cl bond", "lengths_at_its_top_Å": {"Hf–Cl, parting": 3.19}, "bader_charge_of_the_gas's_atoms_at_its_end_e": 0.2, "barrier_eV": {"r²SCAN+rVV10": 0.32, "rev-vdW-DF2": 0.29, "optB88-vdW": 0.29, "spread": "0.03 eV (9%)"}, "top_eV": {"r²SCAN+rVV10": -1.68, "rev-vdW-DF2": -1.2, "optB88-vdW": -1.23, "spread": "0.48 eV (29%)"}, "reaction_energy_eV": {"r²SCAN+rVV10": -1.99, "rev-vdW-DF2": -1.45, "optB88-vdW": -1.47, "spread": "0.54 eV (27%)"}, "vibrations": "calculated", "log10_prefactor_per_second_at_250_C": 13.0, "notes_on_the_results": {"doubts": ["By r²SCAN+rVV10 at 250 °C its product mostly falls back, so its rate rests on the assumed further step, and would be higher if that is quicker, as when its parts move apart on the metal or one of them desorbs."]}}, "log10_rate_of_the_fastest_reaction_per_site_per_second": {"r²SCAN+rVV10": [0.8, 0.8, 0.8], "rev-vdW-DF2": [0.4, 0.4, -1.2], "optB88-vdW": [0.3, 0.4, -1.1], "spread": [0.5, 0.4, 2.0]}, "notes_on_the_results": {"doubts": ["The program warned of the electronic state or energy of the bound molecule (unconfirmed nonmagnetic state)."]}}, "SiO₂": {"cell": "1.45 nm², 101 atoms before the gas, 1×1 k-points and 540 eV", "whole_molecule": {"held_by": "2 bonds between its Hf and the face's O and 2 hydrogen bonds between its Cl and the face's H", "shortest_distances_Å": {"its Hf to the face's O": 2.32, "its Cl to the face's H": 2.36}, "its_most_stretched_bond": "Hf–Cl, by 6%", "bader_charge_of_the_bound_molecule_e": -0.04, "binding_energy_eV": {"r²SCAN+rVV10": -1.32, "rev-vdW-DF2": -1.03, "optB88-vdW": -1.28, "HSE06-D3(BJ)": -1.36, "ωB97M-V": -1.44, "spread": "0.41 eV (31%)"}, "vibrations": "calculated", "desorption": {"log10_prefactor_per_second_at_250_C": 17.4, "log10_rate_constant_per_second": {"r²SCAN+rVV10": [3.0, 5.7, 7.6], "rev-vdW-DF2": [6.4, 8.5, 9.9], "optB88-vdW": [3.5, 6.2, 8.0], "HSE06-D3(BJ)": [2.5, 5.4, 7.3], "ωB97M-V": [1.6, 4.6, 6.7], "spread": [4.8, 3.9, 3.2]}}}, "fastest_reaction_by_r²SCAN+rVV10_at_250_C": {"equation": "O–H* + HfCl₄ → O–HfCl₃* + HCl", "sort": "exchange of its Cl with the face's O–H", "lengths_at_its_top_Å": {"O–H, parting": 1.39, "H–Cl, forming": 1.43, "Hf–O, forming": 2.1}, "barrier_eV": {"r²SCAN+rVV10": 0.59, "rev-vdW-DF2": 0.57, "optB88-vdW": 0.59, "HSE06-D3(BJ)": 0.63, "ωB97M-V": 0.72, "spread": "0.15 eV (25%)"}, "top_eV": {"r²SCAN+rVV10": -0.73, "optB88-vdW": -0.69, "HSE06-D3(BJ)": -0.73, "ωB97M-V": -0.72}, "reaction_energy_with_the_by_product_in_the_gas_eV": {"r²SCAN+rVV10": -0.56, "rev-vdW-DF2": -0.43, "optB88-vdW": -0.59, "HSE06-D3(BJ)": -0.66, "ωB97M-V": -0.67, "spread": "0.24 eV (43%)"}, "desorption_barrier_of_the_by_product_eV": {"r²SCAN+rVV10": 0.5, "rev-vdW-DF2": 0.4, "optB88-vdW": 0.49, "HSE06-D3(BJ)": 0.43, "ωB97M-V": 0.49, "spread": "0.10 eV (20%)"}, "vibrations": "calculated", "log10_prefactor_per_second_at_250_C": 12.5}, "log10_rate_of_the_fastest_reaction_per_site_per_second": {"r²SCAN+rVV10": [4.2, 4.0], "rev-vdW-DF2": [3.7, 3.1], "optB88-vdW": [4.2, 4.0], "HSE06-D3(BJ)": [4.2, 4.0], "ωB97M-V": [4.0]}}}, "inhibitor_on_the_clean_surfaces": {"Pt(111)": {"cell": "1.07 nm², 64 atoms before the gas, 3×3 k-points and 570 eV", "doubts": ["Some of these results are doubtful; see the notes after them."], "whole_molecule": {"held_by": "1 bond between its O and the face's Pt", "shortest_distances_Å": {"its O to the face's Pt": 2.16}, "its_most_stretched_bond": "O–H, by 3%", "bader_charge_of_the_bound_molecule_e": 0.08, "binding_energy_eV": {"r²SCAN+rVV10": -0.87, "rev-vdW-DF2": -0.65, "optB88-vdW": -0.69, "spread": "0.22 eV (25%)"}, "vibrations": "calculated", "desorption": {"log10_prefactor_per_second_at_250_C": 16.5, "log10_rate_constant_per_second": {"r²SCAN+rVV10": [6.9, 8.8], "rev-vdW-DF2": [9.5, 10.9, 11.8], "optB88-vdW": [9.1, 10.5, 11.5]}}}, "fastest_reaction_by_r²SCAN+rVV10_at_250_C": {"equation": "AcOH → OAc* + H*, by O–H scission", "doubts": ["Some of these results are doubtful; see the notes after them."], "sort": "scission of its O–H bond", "lengths_at_its_top_Å": {"O–H, parting": 1.56}, "bader_charge_of_the_gas's_atoms_at_its_end_e": -0.41, "barrier_eV": {"r²SCAN+rVV10": 0.6, "rev-vdW-DF2": 0.6, "optB88-vdW": 0.59, "spread": "0.01 eV (2%)"}, "top_eV": {"rev-vdW-DF2": -0.05, "optB88-vdW": -0.1}, "reaction_energy_eV": {"r²SCAN+rVV10": -0.97, "rev-vdW-DF2": -0.61, "optB88-vdW": -0.66, "spread": "0.36 eV (37%)"}, "vibrations": "calculated", "log10_prefactor_per_second_at_250_C": 12.4, "notes_on_the_results": {"doubts": ["By r²SCAN+rVV10 at 250 °C its H could return within a second, so its rate holds only if that H is carried off."]}}, "log10_rate_of_the_fastest_reaction_per_site_per_second": {"r²SCAN+rVV10": [5.2, 4.5, 4.0], "rev-vdW-DF2": [2.7, 2.4], "optB88-vdW": [3.3, 2.9, 2.6]}, "other_reactions": [{"equation": "AcOH → C₂H₃O₂* + H*, by C–H scission", "doubts": ["Some of these results are doubtful; see the notes after them."], "r²SCAN+rVV10": {"reaction_energy_eV": -0.94}, "notes_on_the_results": {"doubts": ["Its reaction energy is that of a lower form of the product, to which no way was calculated."]}}], "notes_on_the_results": {"doubts": ["The program warned of the electronic state or energy of the bound molecule (unconfirmed nonmagnetic state)."]}}, "SiO₂": {"cell": "1.45 nm², 101 atoms before the gas, 1×1 k-points and 540 eV", "whole_molecule": {"held_by": "2 hydrogen bonds between its O and the face's H and 1 hydrogen bond between its H and the face's O", "shortest_distances_Å": {"its O to the face's H": 1.74, "its H to the face's O": 1.82}, "bader_charge_of_the_bound_molecule_e": 0.03, "binding_energy_eV": {"r²SCAN+rVV10": -1.1, "rev-vdW-DF2": -1.05, "optB88-vdW": -1.18, "HSE06-D3(BJ)": -1.12, "ωB97M-V": -1.06, "spread": "0.13 eV (12%)"}, "vibrations": "calculated", "desorption": {"log10_prefactor_per_second_at_250_C": 17.8, "log10_rate_constant_per_second": {"r²SCAN+rVV10": [5.9, 8.2, 9.7], "rev-vdW-DF2": [6.5, 8.7, 10.1], "optB88-vdW": [4.9, 7.4, 9.0], "HSE06-D3(BJ)": [5.7, 8.0, 9.6], "ωB97M-V": [6.4, 8.6]}}}, "fastest_reaction_by_r²SCAN+rVV10_at_250_C": {"equation": "OH* + AcOH → OAc* + H₂O", "sort": "condensation of its O–H with the face's O–H group", "lengths_at_its_top_Å": {"O–H, parting": 1.17, "Si–O, parting": 1.78, "H–O, forming": 1.22, "Si–O, forming": 1.84}, "barrier_eV": {"r²SCAN+rVV10": 1.08, "optB88-vdW": 1.15, "HSE06-D3(BJ)": 1.16, "ωB97M-V": 1.15}, "top_eV": {"r²SCAN+rVV10": -0.02, "rev-vdW-DF2": 0.04, "optB88-vdW": -0.04, "HSE06-D3(BJ)": 0.04, "ωB97M-V": 0.09, "spread": "0.13 eV"}, "reaction_energy_with_the_by_product_in_the_gas_eV": {"r²SCAN+rVV10": 0.02, "rev-vdW-DF2": 0.08, "optB88-vdW": -0.01, "HSE06-D3(BJ)": 0.03, "ωB97M-V": -0.02, "spread": "0.10 eV"}, "the_same_with_the_product_settled_to_a_lower_form_which_the_rates_do_not_use_eV": {"r²SCAN+rVV10": -0.14, "rev-vdW-DF2": -0.14, "optB88-vdW": -0.2, "HSE06-D3(BJ)": -0.17, "ωB97M-V": -0.16, "spread": "0.06 eV (43%)"}, "desorption_barrier_of_the_by_product_eV": {"rev-vdW-DF2": 0.53, "optB88-vdW": 0.59, "HSE06-D3(BJ)": 0.54, "ωB97M-V": 0.48}, "vibrations": "calculated", "log10_prefactor_per_second_at_250_C": 12.2}, "log10_rate_of_the_fastest_reaction_per_site_per_second": {"r²SCAN+rVV10": [-0.1, 0.0, 0.0], "rev-vdW-DF2": [-0.7, -0.6, -0.6], "optB88-vdW": [-0.5, 0.1, 0.1], "HSE06-D3(BJ)": [-0.9, -0.6, -0.6], "ωB97M-V": [-1.3, -1.1, -0.9], "spread": [1.2, 1.2, 1.0]}, "other_reactions": [{"equation": "AcOH → OAc* + H*, by O–H scission, opening one of the face's Si–O bonds", "doubts": ["Its top is the highest structure on the lowest way through all that DFT's search calculated, and may be no true saddle.", "Some of these results are doubtful; see the notes after them."], "r²SCAN+rVV10": {"reaction_energy_eV": -0.92}, "notes_on_the_results": {"doubts": ["At 250 °C its product mostly falls back.", "Its top has no imaginary vibration among the atoms that were moved, so it's very flat, or needs more of the face to move."]}}]}}, "inhibitor_layers": {"Pt(111)": {"form": "a layer of C₂H₃O₂ from AcOH, held by O–Pt bonds (AcOH → C₂H₃O₂* + ½ H₂)", "molecules_in_the_cell": 12, "molecules_per_nm2": 7.2, "height_Å": 4.6, "bonds_to_the_face": {"O–Pt": {"for_each_molecule": 2.0, "mean_Å": 2.1}}, "share_of_the_face_hidden_from_above": 0.98, "widest_opening_from_above_Å": 0.6, "widest_opening_with_one_missing_Å": 2.5, "energy_of_adding_the_first_eV": {"r²SCAN+rVV10": -0.52, "optB88-vdW": -0.34}, "loss_by_heat": {"equation": "C₂H₃O₂* → CH₃* + CO₂", "doubts": ["An acid's layer on a metal may also decompose by C–H scission, which wasn't searched, and so may go far sooner than this.", "Some of these results are doubtful; see the notes after them."], "top_eV": {"r²SCAN+rVV10": 2.53, "rev-vdW-DF2": 2.45, "optB88-vdW": 2.51, "spread": "0.08 eV (3%)"}, "reaction_energy_with_the_by_product_in_the_gas_eV": {"r²SCAN+rVV10": 0.66, "rev-vdW-DF2": 0.43, "optB88-vdW": 0.49, "spread": "0.23 eV (35%)"}, "vibrations": "calculated", "log10_rate_per_molecule_per_second": {"r²SCAN+rVV10": [-15.8, -10.2, -6.4], "rev-vdW-DF2": [-14.8, -9.4, -5.8], "optB88-vdW": [-15.5, -6.2]}, "notes_on_the_results": {"doubts": ["A stretch of its way has no located saddle, and a higher one may lie there."]}}, "loss_by_H₂O": {"equation": "C₂H₃O₂* + H₂O → AcOH + OH*", "doubts": ["Some of these results are doubtful; see the notes after them."], "top_eV": {"r²SCAN+rVV10": 0.14, "rev-vdW-DF2": 0.21, "optB88-vdW": 0.14, "spread": "0.07 eV (50%)"}, "reaction_energy_with_the_by_product_in_the_gas_eV": {"r²SCAN+rVV10": 0.94, "rev-vdW-DF2": 0.76, "optB88-vdW": 0.86, "spread": "0.18 eV (19%)"}, "vibrations": "calculated", "log10_rate_per_molecule_per_second": {"r²SCAN+rVV10": [-3.4, -1.3, -0.1], "rev-vdW-DF2": [-1.6, -0.8, -0.4], "optB88-vdW": [-2.4, -0.7, 0.0], "spread": [1.8, 0.6, 0.4]}, "notes_on_the_results": {"doubts": ["A stretch of its way has no located saddle, and a higher one may lie there.", "This is of H₂O's binding. The face has rearranged under the bound molecule, in that 1 of its Pt–O bonds parted. The binding includes that, and no barrier to it was searched for."]}}}, "SiO₂": {"form": "a layer of C₂H₃O₂ from AcOH, held by O–Si bonds, in place of some of the face's OH (AcOH + OH* → C₂H₃O₂* + H₂O)", "molecules_in_the_cell": 5, "molecules_per_nm2": 3.4, "bonds_to_the_face": {"O–Si": {"for_each_molecule": 1.0, "mean_Å": 1.65}}, "hydrogen_bonds": {"the face's O–H to its O": {"for_each_molecule": 0.2, "mean_Å": 1.73}}, "share_of_the_face_hidden_from_above": 0.6, "widest_opening_from_above_Å": 4.5, "widest_opening_with_one_missing_Å": 7.0, "face's_protons_left_in_the_cell": {"O–H": 1}, "energy_of_adding_the_first_eV": {"r²SCAN+rVV10": -0.14, "rev-vdW-DF2": -0.14, "optB88-vdW": -0.2, "HSE06-D3(BJ)": -0.17, "ωB97M-V": -0.16, "spread": "0.06 eV (43%)"}, "loss_by_heat": {"equation": "C₂H₃O₂* + H* → AcOH", "doubts": ["Some of these results are doubtful; see the notes after them."], "top_eV": {"r²SCAN+rVV10": 1.04, "rev-vdW-DF2": 0.92, "optB88-vdW": 0.96, "HSE06-D3(BJ)": 1.13, "ωB97M-V": 1.04, "spread": "0.21 eV (20%)"}, "reaction_energy_with_the_by_product_in_the_gas_eV": {"r²SCAN+rVV10": 1.58, "rev-vdW-DF2": 1.35, "optB88-vdW": 1.54, "HSE06-D3(BJ)": 1.57, "ωB97M-V": 1.6, "spread": "0.25 eV (16%)"}, "vibrations": "calculated", "log10_rate_per_molecule_per_second": {"r²SCAN+rVV10": [0.2, 3.3, 5.2], "rev-vdW-DF2": [2.6, 4.8, 6.3], "optB88-vdW": [0.8, 3.9, 5.8], "HSE06-D3(BJ)": [0.0, 2.8, 4.6], "ωB97M-V": [0.0, 3.3, 5.2], "spread": [2.6, 2.0, 1.7]}, "notes_on_the_results": {"doubts": ["The step C₂H₃O₂* + H* → AcOH uses up a cell's 1 remaining acidic H, so by itself it can take at most 1 of its 5 molecules, and only thins the layer.", "The layer is crowded, in that its weakest molecule gains 0.3 eV less than a lone one in r²SCAN+rVV10. Any one molecule's loss can relieve that, so a fast loss may only thin the layer."]}}, "loss_by_H₂O": {"equation": "C₂H₃O₂* + H₂O → AcOH + OH*", "doubts": ["Some of these results are doubtful; see the notes after them."], "top_eV": {"r²SCAN+rVV10": -0.09, "rev-vdW-DF2": -0.03, "optB88-vdW": -0.02, "HSE06-D3(BJ)": 0.04, "ωB97M-V": 0.1, "spread": "0.19 eV"}, "reaction_energy_with_the_by_product_in_the_gas_eV": {"r²SCAN+rVV10": 0.1, "rev-vdW-DF2": 0.1, "optB88-vdW": 0.23, "HSE06-D3(BJ)": 0.15, "ωB97M-V": 0.18, "spread": "0.13 eV (130%)"}, "vibrations": "calculated", "log10_rate_per_molecule_per_second": {"r²SCAN+rVV10": [2.0, 1.9], "rev-vdW-DF2": [1.5, 1.4, 1.3], "optB88-vdW": [1.3, 1.3, 1.2], "HSE06-D3(BJ)": [0.7, 0.7, 0.8], "ωB97M-V": [-0.1, 0.1, 0.3]}, "notes_on_the_results": {"doubts": ["One of its bonds parts where no saddle was located, so its saddle is that of another stage.", "The layer is crowded, in that its weakest molecule gains 0.3 eV less than a lone one in r²SCAN+rVV10. Any one molecule's loss can relieve that, so a fast loss may only thin the layer."]}}}}, "precursor_on_a_full_layer": {"Pt(111)": {"note": "These take the layer as given, though r²SCAN+rVV10 doesn't show it to stay at 350 °C.", "cell": "1.67 nm², with 184 atoms in the slab and its layer, 2×2 k-points and a cutoff of 570 eV", "whole_molecule": {"held_by": "no bond or hydrogen bond, going by distances", "shortest_distances_Å": {"its Hf to an inhibitor's C": 3.86}, "height_of_its_Hf_above_the_undisturbed_layer's_highest_heavy_atom_Å": 3.8, "bader_charge_of_the_bound_molecule_e": 0.0, "binding_energy_eV": {"r²SCAN+rVV10": -0.36, "optB88-vdW": -0.43}, "vibrations": "estimated", "desorption": {"log10_rate_constant_per_second": {"r²SCAN+rVV10": ["at once", "at once", "at once"], "rev-vdW-DF2": ["at once", "at once", "at once"], "optB88-vdW": [12.7, "at once", "at once"]}}}, "fastest_reaction_by_r²SCAN+rVV10_at_250_C": {"equation": "[C₂H₃O₂]* + HfCl₄ → Cl* + [C₂H₃O₂]HfCl₃*, where the inhibitor's group is in square brackets", "doubts": ["Some of these results are doubtful; see the notes after them."], "sort": "an attack at the O that anchors the inhibitor, with a ligand going to the face's Pt", "lengths_at_its_top_Å": {"Hf–Cl, parting": 3.53, "Hf–O, forming": 2.09}, "barrier_eV": "Its top lies below the bound state that is given.", "vibrations": "estimated", "notes_on_the_results": {"doubts": ["By r²SCAN+rVV10 at 250 °C its product mostly falls back, so its rate rests on the assumed further step, and would be higher if that is quicker.", "Its saddle wasn't followed down to the reactants and the products.", "Other bonds changed too, or an inhibitor was pushed up, and the energies include that."]}}, "log10_rate_of_the_fastest_reaction_per_site_per_second": {"r²SCAN+rVV10": [-0.1], "rev-vdW-DF2": [3.5, 0.8, -1.3], "optB88-vdW": [1.9, -0.4]}}, "SiO₂": {"note": "These take the layer as given, though r²SCAN+rVV10 doesn't show it to stay at 150 or 250 or 350 °C.", "cell": "1.45 nm², with 126 atoms in the slab and its layer, 1×1 k-points and a cutoff of 540 eV", "whole_molecule": {"held_by": "bonding of its Hf to an inhibitor's O", "shortest_distances_Å": {"its Hf to an inhibitor's O": 2.26}, "height_of_its_Hf_above_the_undisturbed_layer's_highest_heavy_atom_Å": -0.5, "bader_charge_of_the_bound_molecule_e": -0.06, "binding_energy_eV": {"r²SCAN+rVV10": -1.36, "rev-vdW-DF2": -1.12, "optB88-vdW": -1.37, "HSE06-D3(BJ)": -1.37, "ωB97M-V": -1.45, "spread": "0.33 eV (24%)"}, "vibrations": "estimated", "desorption": {"log10_prefactor_per_second_at_250_C": 17.8, "log10_rate_constant_per_second": {"r²SCAN+rVV10": [1.6, 4.7, 6.8], "rev-vdW-DF2": [4.5, 7.1, 8.8], "optB88-vdW": [1.6, 4.7, 6.8], "HSE06-D3(BJ)": [1.5, 4.6, 6.7], "ωB97M-V": [0.6, 3.9, 6.1], "spread": [3.9, 3.2, 2.7]}}}, "fastest_reaction_by_r²SCAN+rVV10_at_250_C": {"equation": "O–H* + HfCl₄ → O–HfCl₃* + HCl", "sort": "exchange of its Cl with the face's O–H", "lengths_at_its_top_Å": {"O–H, parting": 1.53, "H–Cl, forming": 1.38, "Hf–O, forming": 2.15}, "barrier_eV": {"r²SCAN+rVV10": 1.18, "rev-vdW-DF2": 1.18, "optB88-vdW": 1.17, "HSE06-D3(BJ)": 1.29, "ωB97M-V": 1.21, "spread": "0.12 eV (10%)"}, "reaction_energy_with_the_by_product_in_the_gas_eV": {"r²SCAN+rVV10": -0.24, "rev-vdW-DF2": -0.1, "optB88-vdW": -0.3, "HSE06-D3(BJ)": -0.29, "ωB97M-V": -0.39, "spread": "0.29 eV (121%)"}, "vibrations": "calculated and from the clean face and estimated", "log10_prefactor_per_second_at_250_C": 13.1, "notes_on_the_results": {"doubts": ["In DFT its products didn't keep the equation's bonds while they lay together on the surface, so only their energy apart is given."]}}, "log10_rate_of_the_fastest_reaction_per_site_per_second": {"r²SCAN+rVV10": [-0.9, 1.1, 0.9], "rev-vdW-DF2": [-1.4, -1.1, -1.1], "optB88-vdW": [-0.8, 1.2, 1.0], "HSE06-D3(BJ)": [-2.1, 0.1, 0.1], "ωB97M-V": [-1.1, 1.4, 1.4], "spread": [1.3, 2.5, 2.5]}, "other_reactions": [{"equation": "[C₂H₃O₂]* + HfCl₄ → Cl* + [C₂H₃O₂]HfCl₃, where the inhibitor's group is in square brackets", "doubts": ["Some of these results are doubtful; see the notes after them."], "r²SCAN+rVV10": {"reaction_energy_with_the_by_product_in_the_gas_eV": 0.09}, "notes_on_the_results": {"doubts": ["Its saddle wasn't followed down to the reactants and the products.", "Its saddle is so flat that the precursor's and the reacting atoms' vibrations show no unstable mode, so it may be only a shoulder.", "In the learned potential its products didn't keep the equation's bonds while they lay together on the surface, so only their energy apart is given.", "Other bonds changed too, or an inhibitor was pushed up, and the energies include that."]}}]}}, "precursor_on_a_layer_with_one_molecule_missing": {"Pt(111)": {"note": "These take the layer as given, though r²SCAN+rVV10 doesn't show it to stay at 350 °C.", "cell": "1.67 nm², with 177 atoms in the slab and its layer, 2×2 k-points and a cutoff of 570 eV", "not_searched": ["No further reaction was searched, since in the learned potential the precursor reacts freely with the face itself."], "whole_molecule": {"held_by": "bonding of its Hf to an inhibitor's O and bonding of its Cl to the face's Pt", "shortest_distances_Å": {"its Cl to the face's Pt": 2.47, "its Hf to an inhibitor's O": 2.08}, "height_of_its_Hf_above_the_undisturbed_layer's_highest_heavy_atom_Å": 0.1, "bader_charge_of_the_bound_molecule_e": 0.01, "binding_energy_eV": {"r²SCAN+rVV10": -1.2, "rev-vdW-DF2": -0.75, "optB88-vdW": -1.07, "spread": "0.45 eV (37%)"}, "vibrations": "estimated", "desorption": {"log10_prefactor_per_second_at_250_C": 17.2, "log10_rate_constant_per_second": {"r²SCAN+rVV10": [3.6, 6.2, 8.0], "rev-vdW-DF2": [8.9, 10.5, 11.6], "optB88-vdW": [5.2, 7.5, 9.0], "spread": [5.3, 4.3, 3.6]}}}, "fastest_reaction_by_r²SCAN+rVV10_at_250_C": {"equation": "HfCl₄ → HfCl₃* + Cl*", "doubts": ["Some of these results are doubtful; see the notes after them."], "sort": "scission of its Hf–Cl bond", "lengths_at_its_top_Å": {"Hf–Cl, parting": 2.91}, "vibrations": "from the clean face and estimated", "log10_prefactor_per_second_at_250_C": 13.1, "notes_on_the_results": {"doubts": ["By r²SCAN+rVV10 at 250 °C its product mostly falls back, so its rate rests on the assumed further step, and would be higher if that is quicker, as when its parts move apart on the metal or one of them desorbs.", "The search moved inhibitors by up to 2.0 Å across the face, and the energies include that. No barrier to those moves was calculated, so the layer may block more than this shows.", "Other bonds changed too, or an inhibitor was pushed up, and the energies include that."]}}, "log10_rate_of_the_fastest_reaction_per_site_per_second": {"r²SCAN+rVV10": [4.0, 1.8, -0.4], "rev-vdW-DF2": [1.8, -0.9, -2.7], "optB88-vdW": [1.6, -0.6]}}, "SiO₂": {"note": "These take the layer as given, though r²SCAN+rVV10 doesn't show it to stay at 150 or 250 or 350 °C.", "cell": "1.45 nm², with 121 atoms in the slab and its layer, 1×1 k-points and a cutoff of 540 eV", "whole_molecule": {"held_by": "bonding of its Hf to an inhibitor's O", "shortest_distances_Å": {"its Hf to an inhibitor's O": 2.29}, "height_of_its_Hf_above_the_undisturbed_layer's_highest_heavy_atom_Å": -0.5, "bader_charge_of_the_bound_molecule_e": -0.04, "binding_energy_eV": {"r²SCAN+rVV10": -1.27, "rev-vdW-DF2": -1.01, "optB88-vdW": -1.25, "HSE06-D3(BJ)": -1.24, "ωB97M-V": -1.35, "spread": "0.34 eV (27%)"}, "vibrations": "estimated", "desorption": {"log10_prefactor_per_second_at_250_C": 17.7, "log10_rate_constant_per_second": {"r²SCAN+rVV10": [2.7, 5.5, 7.5], "rev-vdW-DF2": [5.7, 8.0, 9.6], "optB88-vdW": [2.9, 5.7, 7.6], "HSE06-D3(BJ)": [3.0, 5.8, 7.7], "ωB97M-V": [1.7, 4.8, 6.8], "spread": [4.0, 3.2, 2.8]}}}, "fastest_reaction_by_r²SCAN+rVV10_at_250_C": {"equation": "O–H* + HfCl₄ → O–HfCl₃* + HCl", "sort": "exchange of its Cl with the face's O–H", "lengths_at_its_top_Å": {"O–H, parting": 1.53, "H–Cl, forming": 1.36, "Hf–O, forming": 2.08}, "reaction_energy_with_the_by_product_in_the_gas_eV": {"rev-vdW-DF2": -0.32, "optB88-vdW": -0.49, "HSE06-D3(BJ)": -0.51, "ωB97M-V": -0.57}, "desorption_barrier_of_the_by_product_eV": {"rev-vdW-DF2": 0.23, "optB88-vdW": 0.32}, "vibrations": "calculated and from the clean face and estimated", "log10_prefactor_per_second_at_250_C": 13.1}, "log10_rate_of_the_fastest_reaction_per_site_per_second": {"r²SCAN+rVV10": [3.8, 3.9, 3.4], "rev-vdW-DF2": [2.8, 2.1, 1.7], "optB88-vdW": [3.9, 3.9, 3.4], "HSE06-D3(BJ)": [3.7, 3.7, 3.1], "ωB97M-V": [3.2, 3.9, 3.5], "spread": [1.1, 1.8, 1.8]}, "other_reactions": [{"equation": "[C₂H₃O₂]* + HfCl₄ → Cl* + [C₂H₃O₂]HfCl₃, where the inhibitor's group is in square brackets", "r²SCAN+rVV10": {"reaction_energy_with_the_by_product_in_the_gas_eV": 0.06}}]}}, "comparison": {"about": "These are calculated steps on ideal slabs, and no forecast of whether or where a film grows, even where the methods agree. A rule that we built on such steps called 22 of 50 published cases of selective deposition rightly (44%), where always saying “no selectivity” gets 25. What follows comes from the same states as the rates above. The precursor's uptake is how often an empty site gains it for at least a second. Where the bound molecule stays that long, every collision is assumed to count, less any that a calculated saddle before that state turns back. Otherwise it's the collisions times the chance of its likeliest reaction that leaves its central atom there. It has a range where a product can fall back or carry that atom off, or where the whole molecule, if it ignored its neighbours, would fill most sites but leaves within a second, as the further step that uses that state up takes a second or no time. Where r²SCAN+rVV10 has a by-product leave within that second, its calculated exit is the further step, and gives no range. By our own criterion the inhibitor stays where a lone molecule takes the layer's form within 100 s at 100 Pa, and then can't return to the gas within a second. A form that loses an H to a metal, or an acidic one to a bare metallic nitride's N or a metal's adsorbed O (whose hop to the metal is assumed), stays instead unless it's over 0.2 eV uphill in free energy, with that H adsorbed or gone as H₂ at 0.1 Pa, and always where we lack the H's energy. The layer is then taken to be complete, unless heat removes one of its molecules, or takes one over the top of a scission on a metal (other than a β hydrogen's), within a second, which may only thin it, and the precursor then has no rate. Nor has it where a form that wouldn't last crosses such a top, or loses one of two fragments other than H, sooner than it returns to the gas. Otherwise, where no form stays the surface is taken to be clean, though a few molecules may still break there, and where only another form does, whose layer wasn't calculated, the precursor has no rate. A layer is full by our own cut-off on what a further molecule gains, and a missing molecule's site is as it was before the inhibitor came. Further bonds, cross-links and reactions of a molecule's leftover ligands are left out, and only a few sorts of loss were searched. A form that has given off a by-product is assumed not to return, though on a hydroxylated oxide it might, by taking a neighbouring OH's proton.", "the_inhibitor's_fate": {"Pt(111)": {"note": "These leave out a possible way of decomposing, which wasn't searched.", "r²SCAN+rVV10": ["stays", "stays only if its by-product can't return", "has no known fate (its layer's energies and a lone molecule's disagree)"], "rev-vdW-DF2": ["has no known fate (its layer's energies and a lone molecule's disagree)", "doesn't stay", "doesn't stay"], "optB88-vdW": ["stays only if its by-product can't return", "doesn't stay", "doesn't stay"]}, "SiO₂": {"r²SCAN+rVV10": ["is thinned by heat", "is thinned by heat", "is thinned by heat"], "rev-vdW-DF2": ["is thinned by heat", "is thinned by heat", "is thinned by heat"], "optB88-vdW": ["is thinned by heat", "is thinned by heat", "is thinned by heat"], "HSE06-D3(BJ)": ["stays", "is thinned by heat", "is thinned by heat"], "ωB97M-V": ["is thinned by heat", "is thinned by heat", "is thinned by heat"]}}, "log10_of_the_precursor's_uptake_on_Pt(111)_over_that_on_SiO₂": {"without the inhibitor": {"r²SCAN+rVV10": [0.0, 0.0, -0.9], "rev-vdW-DF2": [-0.3, "-2.8 to 0.4", "-4.3 to 1.0"], "optB88-vdW": [-0.3, "-3.1 to 0.0", "-5.1 to 0.1"], "spread": [0.3, 3.1, 4.2]}}, "at_250_C": {"the inhibitor": "By r²SCAN+rVV10, on Pt(111) the inhibitor stays only if its by-product can't return, and on SiO₂ it is thinned by heat. On Pt(111) the layer's form lasts only if the H that it loses is carried off. On Pt(111) H₂O removes a better-held molecule of the layer in very roughly 10^1 s (C₂H₃O₂* + H₂O → AcOH + OH*, +0.9 eV). What that leaves can differ from the calculated gap. On Pt(111) the full layer's free energy is about 0.5 eV a cell above that of the clean face, with its by-product at 0.1 Pa, so it may not fill. On Pt(111) the layer may decompose far sooner than calculated, by a scission that wasn't searched. On SiO₂ heat removes a better-held molecule of the layer in about 10^-3 s (C₂H₃O₂* + H* → AcOH, +1.6 eV), but that uses up the acidic H, and so only thins it. What that leaves can differ from the calculated gap. On SiO₂ H₂O removes a better-held molecule of the layer in very roughly 10^-2 s (C₂H₃O₂* + H₂O → AcOH + OH*, +0.1 eV). What that leaves can differ from the calculated gap. By rev-vdW-DF2 and optB88-vdW, on Pt(111) it doesn't stay.", "without the inhibitor": "By r²SCAN+rVV10, on Pt(111) the precursor binds by 2.0 eV and stays, and is assumed to be taken up at every collision, which is an upper limit, as any barrier on its way in is left out. On SiO₂ the precursor is taken up by reacting (O–H* + HfCl₄ → O–HfCl₃* + HCl), at about 10^4 s⁻¹. Its calculated uptake is within tenfold on the two by r²SCAN+rVV10, but left undecided between the two by rev-vdW-DF2 and optB88-vdW. It's over 1 s⁻¹ on both by all 3 methods."}}}